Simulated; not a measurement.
{"formula": "ZrPdGe", "space_group": "Pnma", "property": "vacancy", "of": {"defect": "Pd vacancy", "charge": 0}, "method": {"name": "r²SCAN supercell, relaxed in a fixed cell", "program": "dft", "known_error": "In 25 pure metals the vacancy's energy was 0.3 eV from the measured one on average and up to 1.1 eV off; no alloy or metallic compound was checked, and of magnetic compounds only two oxides, whose O vacancies were 0.3 and 0.9 eV too high."}, "notes": ["It is in a supercell of 48 atoms that repeats every 10.2 Å.", "In the compound the chemical potential of Pd is at most its element's, and wherever it is lower, the vacancy costs less by as much."], "structure": {"cell": {"a": 6.707, "b": 3.963, "c": 7.736}, "sites": [["Zr", "4c", 0.0299, 0.25, 0.1849], ["Pd", "4c", 0.1412, 0.25, 0.5614], ["Ge", "4c", 0.2521, 0.25, 0.8773]], "relaxed_in": "r²SCAN", "starting_structure": "a calculated one from the Materials Project"}, "values": {"formation_energy_with_its_atom_put_in_its_element_eV": 2.14, "the_same_with_no_atom_moved_eV": 2.3, "element_as": "fcc Pd (space group Fm-3m, ferromagnetic in r²SCAN, unlike the real metal; the moments lower that metal by about 10 meV per Pd atom)", "change_of_net_moment_muB": 0.0}, "ground_state": {"method": "r²SCAN", "program": "dft", "energy_above_hull_meV_per_atom": 0, "magnetic_order": "none"}, "notes_on_the_results": {"notes": ["Relaxing moves the nearest atoms: 4 Ge by 0.10 Å inwards on average; 2 Pd by 0.01 Å outwards; 3 Zr by 0.02 Å inwards on average.", "A learned potential (PET-OMat) gave DFT its first guess, and found no other low minimum by pushing the atoms around this vacancy."]}, "run_times": {"this_property": ["The learned potential PET-OMat, relaxations of a supercell with a vacancy (47 atoms, 1 defect position): 13 s on 16 vCPUs (AMD EPYC).", "r²SCAN relaxation in a fixed cell, 2 runs (3×3×3 k-mesh): 60 s (47 atoms, 5 steps) and 65 s (48 atoms, 4 steps) on 16 vCPUs (Intel Xeon).", "r²SCAN single point, 5 runs: from 13 s (12 atoms, 768 k-points) to 5.0 min (47 atoms, 192 k-points) on 16 vCPUs (Intel Xeon), summing to 8.2 min.", "r²SCAN single point (12 atoms, 108 k-points): 16 s on 4 vCPUs (Intel Xeon).", "Together these used 2.8 vCPU-hours.", "Its runs, timed or not, include those on the perfect crystal, but not any shared ones behind its element's energy."]}}